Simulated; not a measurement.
{"formula": "K4Be3O5", "space_group": "C2/c", "property": "refractive index and optical absorption", "method": {"name": "r²SCAN by independent particles, moved to HSE06's gap, without excitons, local fields, phonons or spin–orbit coupling", "program": "dft", "known_error": "In our tests on 54 crystals with direct gaps over 1.2 eV, it missed the refractive index measured below the gap by 3% on average, while Abbe numbers were about a quarter too high, and absorption near the edge was often only half the measured."}, "notes": ["The onsets rest on HSE06's gap, which is too narrow in such oxides, and leave out excitons, which lower a real edge and so take back some of that error: little of it in MgO, and more than all of it in cubic Li₂O.", "The remaining notes are on the crystal's structure and ground state.", "The gap in r²SCAN is typically 20 to 30% too narrow, by our tests."], "values": {"refractive_index_at_long_wavelengths": 1.59, "electronic_permittivity": 2.54, "refractive_index_at_589_nm": 1.61, "birefringence_at_long_wavelengths": 0.007, "birefringence_at_589_nm": 0.009, "abbe_number": 49, "onset_of_direct_absorption_at_1_per_μm_eV": 5.1, "onset_above_band_gap_eV": 0.23, "onset_of_direct_absorption_at_10_per_μm_eV": 6.71, "direct_absorption_at_589_nm_per_μm": 0, "efficiency_of_an_ideal_solar_cell_0.5_μm_thick_by_direct_absorption_percent": 0.0}, "structure": {"cell": {"a": 10.28, "b": 7.214, "c": 10.733, "beta": 118.1}, "sites": [["K", "8f", 0.1659, 0.107, 0.0937], ["K", "8f", 0.1726, 0.4203, 0.5767], ["Be", "4e", 0, 0.2314, 0.25], ["Be", "4e", 0, 0.5197, 0.25], ["Be", "4e", 0, 0.8096, 0.25], ["O", "4e", 0, 0.021, 0.25], ["O", "8f", 0.052, 0.324, 0.8783], ["O", "8f", 0.1274, 0.3609, 0.2672]], "relaxed_in": "r²SCAN", "starting_structure": "a calculated one from the Materials Project"}, "ground_state": {"method": "r²SCAN", "program": "dft", "energy_above_hull_meV_per_atom": 0, "magnetic_order": "none"}, "notes_on_the_results": {"notes": ["Every transition is moved up by 0.94 eV, which makes the least direct gap 4.92 eV, as in HSE06. The band gap in HSE06 is 4.86 eV, and without phonons nothing is absorbed between the two.", "The transition across r²SCAN's least direct gap, at Γ, is weak: its Kane energy 2|p|²/m is 0.46 eV, as a mean over polarisations. That is summed over the 3 transitions within about 0.03 eV of the lowest. The first transition at that point whose mean Kane energy is 1 eV or more lies 2.04 eV higher.", "Some polarisation reaches 1 per μm at 4.98 eV, and at 5.44 eV all of them do, a spread of 0.46 eV. The first polarisation lies at 46° from c and the last along b, 90° apart.", "Up to 12 eV, the mean ε₂, smoothed, has peaks of 2.1 at 8.4 eV and 2.2 at 9.8 eV."]}, "run_times": {"this_property": ["HSE06 single point with band energies (24 atoms, 15 k-points, bands at 6 k-points): 25 s on 16 vCPUs (AMD EPYC).", "r²SCAN single point with independent-particle optics (24 atoms, 63 k-points, 75 empty bands): 12 min on 4 vCPUs (AMD EPYC).", "r²SCAN single point with independent-particle optics (24 atoms, 63 k-points, 1 k-point for the optics, 43 empty bands): 13 s on 16 vCPUs (AMD EPYC).", "Together these used 59 vCPU-minutes."]}}